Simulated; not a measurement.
{"formula": "Ni2Pd6Au3", "space_group": "P-1", "property": "Bader charges", "method": {"name": "r²SCAN, with Bader's analysis of the density", "program": "our DFT code", "known_error": "In our tests on over 100 crystals, our DFT code's and VASP's mean charges of an element differed by 0.01 e in the median, and by about 0.3 e at most, in perchlorates, where our DFT code's match a calculation with all the electrons."}, "notes": ["A Bader charge is not an oxidation state: in a salt it's usually smaller, and in an alloy it also counts how the atoms share the space.", "Our own script averages the atoms' charges, and gives any maximum of the density on a bond between two like atoms of a non-metal or metalloid to those atoms.", "Electrons between the atoms, as in an electride, count as an atom's unless the density has a maximum there.", "The values leave out spin–orbit coupling.", "The remaining notes are on the crystal's structure and ground state.", "r²SCAN can give a metal moments that are too large, or that the real one lacks, and can choose the wrong order."], "values": {"mean_charges_e": {"Ni": 0.46, "Pd": -0.05, "Au": -0.21}, "mean_basin_volumes_Å3": {"Ni": 11.3, "Pd": 15.1, "Au": 17.5}}, "structure": {"cell": {"a": 4.785, "b": 6.197, "c": 6.243, "alpha": 107.29, "beta": 105.38, "gamma": 97.96}, "sites": [["Ni", "2i", 0.4523, 0.0972, 0.8037], ["Pd", "2i", 0.0885, 0.8216, 0.3614], ["Pd", "2i", 0.2749, 0.4595, 0.0906], ["Pd", "2i", 0.3672, 0.2671, 0.4604], ["Au", "1a", 0, 0, 0], ["Au", "2i", 0.1955, 0.6489, 0.7345]], "relaxed_in": "r²SCAN", "starting_structure": "a calculated one from the Alexandria database"}, "ground_state": {"method": "r²SCAN", "program": "our DFT code", "energy_above_hull_meV_per_atom": 53, "magnetic_order": "ferromagnetic"}, "run_times": {"this_property": ["Our DFT code, r²SCAN single point with Bader charges (11 atoms, 576 k-points, spin-polarised): 2.4 min on 16 vCPUs (AMD EPYC)."]}}